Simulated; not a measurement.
{"formula": "K3Nb2AsSe11", "space_group": "Cc", "property": "relaxed structure and ground state", "method": {"name": "SCAN", "program": "VASP 6.6.1", "in_general": "The crystal is relaxed with density functional theory in VASP, a plane-wave PAW code, using SCAN, a meta-GGA functional, with spin. DFT starts from a learned potential's guess (PET-MAD or PET-OMat) where that lies near the starting structure, and from the starting structure too where the guess goes far. A few collinear magnetic orders are tried wherever a moment survives, and the relaxation keeps the starting symmetry unless such an order lowers it. All this is at 0 K, for perfectly ordered crystals, without zero-point energy, spin–orbit coupling, a Hubbard U or long-range dispersion forces. VASP gives the energies, forces and stresses, and our own optimiser moves the atoms and the cell, with the stress corrected for the finite cutoff."}, "values": {"volume_Å3_per_atom": 28.43, "density_g_per_cm3": 4.28, "formation_energy_eV_per_atom": -0.837, "band_gap_eV": 1.44, "least_direct_gap_eV": 1.5, "magnetic_order": "none"}, "structure": {"cell": {"a": 15.006, "b": 13.106, "c": 9.982, "beta": 99.98}, "sites": [["K", "4a", 0, 0.0691, 0], ["K", "4a", 0.1179, 0.4172, 0.7564], ["K", "4a", 0.2464, 0.0738, 0.6624], ["Nb", "4a", 0.1996, 0.2266, 0.2716], ["Nb", "4a", 0.3862, 0.2943, 0.0878], ["As", "4a", 0.4626, 0.1533, 0.8174], ["Se", "4a", 0.0385, 0.169, 0.673], ["Se", "4a", 0.0889, 0.308, 0.073], ["Se", "4a", 0.1177, 0.3484, 0.4256], ["Se", "4a", 0.1293, 0.0764, 0.3308], ["Se", "4a", 0.2059, 0.202, 0.0129], ["Se", "4a", 0.3004, 0.4633, 0.0253], ["Se", "4a", 0.3076, 0.4046, 0.2499], ["Se", "4a", 0.3304, 0.2493, 0.4806], ["Se", "4a", 0.3691, 0.1587, 0.2927], ["Se", "4a", 0.3956, 0.3173, 0.8284], ["Se", "4a", 0.3961, 0.0973, 0.0119]], "relaxed_in": "SCAN", "starting_structure": "a measured one from the Crystallography Open Database", "before_relaxation": {"space_group": "Cc", "cell": {"a": 14.944, "b": 12.916, "c": 9.945, "beta": 100.48}, "sites": [["K", "4a", 0, 0.0692, 0], ["K", "4a", 0.1208, 0.4221, 0.7505], ["K", "4a", 0.2489, 0.078, 0.6702], ["Nb", "4a", 0.2021, 0.2239, 0.2709], ["Nb", "4a", 0.3884, 0.2899, 0.0876], ["As", "4a", 0.4673, 0.15, 0.8173], ["Se", "4a", 0.0402, 0.171, 0.6713], ["Se", "4a", 0.091, 0.3084, 0.0701], ["Se", "4a", 0.1225, 0.3463, 0.427], ["Se", "4a", 0.1291, 0.0753, 0.3299], ["Se", "4a", 0.2063, 0.2005, 0.0109], ["Se", "4a", 0.3021, 0.4624, 0.0239], ["Se", "4a", 0.3104, 0.4042, 0.2477], ["Se", "4a", 0.3349, 0.2446, 0.4818], ["Se", "4a", 0.3718, 0.1534, 0.2936], ["Se", "4a", 0.3966, 0.3143, 0.8261], ["Se", "4a", 0.4023, 0.0913, 0.0114]]}}, "measured": ["Measured at an unlisted temperature: a = 14.944 Å, b = 12.916 Å, c = 9.945 Å and β = 100.48° (Do and Kanatzidis, Journal of Alloys and Compounds 381, 41, 2004; COD 1536467). The relaxed volume is 2.4% larger. In the measured cell, the relaxed fractional coordinates put every atom within 0.10 Å of its measured place."], "notes_on_the_results": {"notes": ["Relaxed K₃Nb₂AsSe₁₁: space group Cc, 34 atoms in the primitive cell, 28.43 Å³ per atom, 4.28 g/cm³", "Neighbours: K1 has 10 Se at 3.35 to 3.92 Å [1 more Se at 4.15 Å]. K2 has 10 Se at 3.42 to 4.03 Å and 1 As at 3.98 Å [1 more Se at 4.18 Å]. K3 has 10 Se at 3.29 to 4.08 Å and 1 As at 3.50 Å [2 more Se at 4.54 to 4.55 Å]. Nb1 has 7 Se at 2.36 to 2.87 Å [distorted NbSe₇ pentagonal bipyramid]. Nb2 has 7 Se at 2.35 to 2.94 Å [distorted NbSe₇ pentagonal bipyramid]. As has 3 Se (1 at 2.38, 1 at 2.39 and 1 at 2.44 Å) and 2 K at 3.50 and 3.98 Å. Se1 and Se4 have 1 Nb at 2.35 to 2.36 Å and 4 K at 3.29 to 3.65 Å. Se2 has 1 Se at 2.39 Å, 1 Nb at 2.59 Å (Se–Se–Nb 63°) and 3 K (1 at 3.43, 1 at 3.56 and 1 at 4.03 Å). Se3 has 1 As at 2.39 Å, 1 Nb at 2.66 Å (As–Se–Nb 104°) and 2 K at 3.42 and 3.51 Å. Se5 has 1 Se at 2.39 Å, 2 Nb at 2.62 and 2.94 Å and 4 K at 3.53 to 4.02 Å. Se6 and Se8 have 1 Se at 2.35 to 2.37 Å, 1 Nb at 2.58 to 2.62 Å (Se–Se–Nb 63 to 64°) and 2 K at 3.31 to 3.54 Å. Se7 and Se9 have 1 Se at 2.35 to 2.37 Å, 2 Nb at 2.60 to 2.87 Å and 2 K at 3.49 to 3.94 Å. Se10 has 1 As at 2.38 Å, 1 Nb at 2.64 Å (As–Se–Nb 92°) and 1 K at 3.92 Å. Se11 has 1 As at 2.44 Å, 1 Nb at 2.70 Å (As–Se–Nb 89°) and 3 K (1 at 3.68, 1 at 3.77 and 1 at 3.82 Å). The shortest Nb–Nb distance is 3.71 Å.", "Formation energy: −0.837 eV per atom, from bcc K (space group Im-3m), bcc Nb (space group Im-3m), grey As (space group R-3m) and trigonal Se (space group P3_121).", "Magnetism: no moments survive from a start with parallel spins.", "Band gap (SCAN): 1.44 eV, indirect, from a point near k = (0, 0.65, 0) to a point near k = (0.87, 0.07, −0.53). The least direct gap is 1.50 eV, at a point near k = (0.76, 0.05, −0.56). Here k is in the reciprocal axes of the conventional cell."]}, "run_times": {"this_calculation": ["The learned potential PET-MAD, first guess at the structure, which DFT may not use (34 atoms): 11 s on 4 vCPUs (AMD EPYC).", "VASP, SCAN single point, 2 runs (34 atoms): 7.5 min (24 k-points) and 14 min (9 k-points, spin-polarised, light settings) on 16 vCPUs (AMD EPYC).", "The learned potential PET-OMat, finite-difference Hessian to precondition DFT's relaxation (34 atoms): 16 s on 4 vCPUs (AMD EPYC).", "VASP, SCAN relaxation (34 atoms, 9 k-points, 5 steps): 15 min on 16 vCPUs (AMD EPYC).", "VASP, SCAN single point with band energies (34 atoms, 12 k-points, bands at 178 k-points): 1.8 h on 16 vCPUs (AMD EPYC).", "Together these used 39 vCPU-hours."]}}